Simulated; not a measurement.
{"formula": "YPt4Au", "space_group": "F-43m", "property": "plasma frequency and Fermi velocity", "method": {"name": "r²SCAN", "program": "The DFT code and BoltzTraP2 26.3.1", "known_error": "In our tests on 28 metals, its plasma frequencies missed the measured ones by 13% in the median and were mostly too high, most of all in the magnets Fe and FeSn, at 1.7 and 2.6 times the measured."}, "notes": ["BoltzTraP2 interpolated the bands from 165 irreducible k-points. The sums over the Fermi surface are at 300 K, without spin–orbit coupling. The plasma frequency is Drude's, unscreened. All electrons are taken to have one mean free path λ, which isn't calculated. Correlations that make electrons heavier are left out."], "structure": {"cell": {"a": 7.518}, "sites": [["Y", "4a", 0, 0, 0], ["Pt", "16e", 0.6245, 0.6245, 0.6245], ["Au", "4c", 0.25, 0.25, 0.25]], "relaxed_in": "r²SCAN", "starting_structure": "a calculated one from the Alexandria database"}, "values": {"plasma_frequency_eV": 5.32, "rms_fermi_velocity_1e5_m_per_s": 6.67, "resistivity_times_mean_free_path_1e-16_ohm_m2": 11.9}, "ground_state": {"method": "r²SCAN", "program": "dft", "energy_above_hull_meV_per_atom": 0, "magnetic_order": "none"}, "notes_on_the_results": {"notes": ["On their own k-mesh, these sums have 0.43 states per eV and atom at the Fermi level.", "The remaining notes are on the crystal's structure and ground state.", "Spin–orbit coupling takes the ground state's density of states at the Fermi level from 0.47 to 0.57 per eV per atom."]}, "run_times": {"this_property": ["r²SCAN single point with band energies, 5 runs (6 atoms, 432 k-points): from 10 s (bands at 35 k-points) to 28 s (bands at 320 k-points) on 4 vCPUs (AMD EPYC), summing to 89 s.", "BoltzTraP2, band interpolation and Boltzmann transport, 3 runs (6 atoms, 5 bands): from 8 s (73 irreducible k-points) to 10 s (165 irreducible k-points) on 4 vCPUs (AMD EPYC), summing to 28 s.", "Together these used 7.8 vCPU-minutes."]}}